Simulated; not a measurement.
{"fragment": "Al(N(CH3)2)(CH3)2", "formula": "AlC4H12N", "face": "γ-TiAl(110)", "about": "Part of a network of reactions for the thermal atomic layer deposition of TiAl on itself. The slab was cut from the crystal at rev-vdW-DF2's lattice (a = 2.808, c = 4.064 Å), and is 8.4 Å thick, with its lowest 57% of atoms held and Al outermost. Its indices are those of the usual four-atom cell, whose a is √2 times that one. In rev-vdW-DF2 it had the lowest surface energy, by only 1 to 3%, of 8 endings of 5 low-index faces that aren't polar, each in its smallest cell, at chemical potentials midway between those of the film's equilibria with its two neighbouring solids. In rev-vdW-DF2's tests of this slab with Cl, CO and an adatom, a finer k-mesh than the energies' moved an energy of adsorption by up to 0.02 eV (1.3%), a wider cell (where the site was the same) by 0.02 eV (1.4%), and more held layers by 0.09 eV (6.0%), where the percentages are of those energies' mean size. The film is taken to be this form of the crystal, though it may grow in another, or be amorphous. The clean slab has no moment in rev-vdW-DF2, but r²SCAN+rVV10 has a magnetic state that is 5 meV an atom lower, which isn't used.", "method": "Plane-wave PAW DFT. rev-vdW-DF2 made the structures and vibrations, from starts that learned potentials proposed, and r²SCAN+rVV10, optB88-vdW and RPBE are single points on those structures. optB88-vdW is close kin to rev-vdW-DF2, so their agreement shows little, and RPBE has no dispersion, so it binds large fragments too weakly. A star marks what is adsorbed. Each fragment is alone in its cell on a clean face, where a film that grows is crowded and rough. Energies are electronic, with no zero-point energy unless they say so. The slab is Al48Ti36, with its lowest 48 atoms held, in a cell of 1.37 nm² by 25 Å, with a dipole correction. Its k-mesh is 2×2 shifted for structures and 3×3 for energies, which are extrapolated from a Gaussian smearing of 0.2 eV. Each energy had a search for lower electronic states. rev-vdW-DF2's also tested for a magnet, and the other methods have spin only where it found one. Free molecules and solids were relaxed in rev-vdW-DF2 too, in cells and meshes of their own, and each method has one cutoff for them and the slab. Atoms count as bonded within 1.22 times the sum of their covalent radii plus 0.1 Å, and hollows of different stacking aren't told apart. Wavenumbers are with the slab held still, so by the reduced mass the stretch of a bond to one of its atoms is too low, by up to about half where that atom is much the lighter.", "search": "The learned potential PET-MAD relaxed 112 starts, which were made by docking it at random sites. It then tried 96 changes to the lowest. Another learned potential relaxed 144 more starts. DFT relaxed 3 of the proposed structures.", "known_errors": ["Against 9 binding energies of H, O and small molecules on Ru, Rh and Ir, derived from measurements, the mean absolute error was 0.33 eV (29% of the mean size) in rev-vdW-DF2, 0.49 (43%) in r²SCAN+rVV10, 0.33 (29%) in optB88-vdW and 0.29 (25%) in RPBE. In rev-vdW-DF2, all of them were too strong. RPBE's error is mostly that of NH₃ and two alkanes, which it binds too weakly or not at all. In rev-vdW-DF2, 7 differences between them of over 0.2 eV (0.61 on average) were 25% off, and 100% had the right sign. So rev-vdW-DF2 missed our pass mark (0.2 eV and 25%, with differences under 50% off and 85% right in sign). Trends between faces are barely tested. No measured case had a halogen, a precursor or a large ligand, or was on Mo or a compound.", "In all 26 whole reactions that were checked against tabulated enthalpies (of metal halides, carbonyls and RuO₄), all four methods put the way from the gaseous precursor to the film too far uphill, by a mean 1.6 to 1.9 eV a molecule (47% to 57% of the mean size). Their spread doesn't show this error, and how it's shared among the steps is unknown.", "A random 75 early fragments were searched again, about three times as hard and from another seed. In rev-vdW-DF2 that found a state over 0.1 eV lower (3% of a mean formation energy) in 6 of them, by at most 0.8 eV. The larger ones among them had had about 50 to 65 starts on PET-MAD, where later ones have 112."], "first_starts_that_became_something_else_on_PET-MAD": {"Al(N(CH3)2)(CH3)* + CH3*": 2}, "adsorption_energy_eV": {"reaction": "Al(N(CH3)2)(CH3)2(g) → Al(N(CH3)2)(CH3)2*", "rev-vdW-DF2": -1.75, "r²SCAN+rVV10": -1.99, "optB88-vdW": -1.76, "RPBE": -0.59, "range": "1.40 eV, 92% of their mean size (0.24 eV without RPBE)", "signs": "agree"}, "formation_energy_eV": {"reaction": "Al(solid) + 4 CH4(g) + NH3(g) → Al(N(CH3)2)(CH3)2* + 3.5 H2(g)", "rev-vdW-DF2": 1.09, "r²SCAN+rVV10": 1.23, "optB88-vdW": 0.85, "RPBE": 2.8, "range": "1.95 eV, 131% of their mean size (0.38 eV without RPBE)", "signs": "agree"}, "desorption": {"about": "Whole, by detailed balance with an ideal gas, assuming that every collision sticks with no barrier, on 15 sites a nm². It may react sooner. The adsorbate's atoms vibrate harmonically on a rigid slab, with imaginary modes and those under 50 cm⁻¹ raised to that, which understates the entropy of what is loosely bound.", "°C": [200, 300, 400], "rev-vdW-DF2_zero_point_change_on_adsorbing_eV": 0.04, "free_energy_of_adsorption_at_10_Pa_eV": {"rev-vdW-DF2": [-0.21, 0.1, 0.41], "r²SCAN+rVV10": [-0.44, -0.13, 0.18], "optB88-vdW": [-0.21, 0.1, 0.4]}, "log10_rate_constant_per_s": {"rev-vdW-DF2": [1.7, 4.7, 6.9], "r²SCAN+rVV10": [-0.8, 2.7, 5.1], "optB88-vdW": [1.6, 4.7, 6.9], "range": [2.5, 2.0, 1.8]}, "unbound_at_this_structure_or_too_weakly_bound_for_a_rate_in": ["RPBE"]}, "in_rev-vdW-DF2": {"bonded": "Al to 2 Al and 1 Ti; C to 1 Al; N to 1 Al", "bonds_to_the_slab_Å": {"Al1–Al(s)": [2.61, 2.78], "Al1–Ti(s)": [2.97], "C2–Al(s)": [2.29], "N14–Al(s)": [1.99]}, "own_bonds_Å": {"Al1–C2": 2.14, "Al1–C6": 1.99, "Al1–N14": 2.01, "C10–N14": 1.48, "N14–C15": 1.47}, "bader_charge_e": -0.85, "bader_charges_e": {"Al1": 1.64, "C2": -0.86, "C6": -0.69, "C10": 0.3, "N14": -1.51, "C15": 0.29}, "work_function_eV": {"clean": 4.29, "with_it": 3.94}, "d_band_centre_of_the_bonded_atoms_when_clean_eV": 1.13, "largest_move_of_a_slab_atom_Å": 0.2, "wavenumbers_cm-1": "65 78 90 129 135 148 172 182 202 204 261 271 277 283 295 320 410 443 480 533 603 627 648 666 891 1026 1076 1100 1136 1176 1186 1207 1382 1385 1389 1396 1399 1412 1420 1437 1439 1454 2871 2889 2902 2904 2932 2940 2958 2971 2983 2987 2999 3005", "structure_Å": "Al1 0.00 0.00 1.72; C2 1.28 1.58 2.38; H3 0.63 2.46 2.49; H4 2.32 1.96 2.26; H5 1.32 1.06 3.36; C6 -1.43 0.10 3.09; H7 -1.99 1.05 3.03; H8 -2.16 -0.71 3.02; H9 -0.98 0.06 4.10; C10 2.45 -1.30 2.92; H11 3.07 -2.21 2.94; H12 3.05 -0.49 2.47; H13 2.20 -1.02 3.96; N14 1.22 -1.53 2.13; C15 0.48 -2.66 2.73; H16 1.09 -3.58 2.74; H17 -0.43 -2.87 2.16; H18 0.20 -2.42 3.78; Ti(s) -0.39 -0.18 -1.23; Al(s) 1.63 1.28 0.13; Al(s) 1.60 -1.67 0.18"}, "doubts": ["Some of these results are doubtful; see the notes after them."], "notes_on_the_results": {"doubts": ["In DFT 2 of its 3 starts didn't stay whole, and the lowest of those became Al(N(CH3)2)(CH3)* + CH3*, so this minimum may be a high and short-lived one, whose energy is no guide to how strongly the face binds it."]}, "run_times": ["a search for a fragment's poses with the learned potential PET-MAD (102 atoms): 740 s on 16 vCPUs (AMD EPYC).", "relaxations with a learned potential, and not DFT (102 atoms): 36 s on one shared H100.", "rev-vdW-DF2 relaxation of a slab, 4 runs (84 to 102 atoms): 24 to 537 s each on 16 vCPUs (AMD EPYC, Intel Xeon).", "rev-vdW-DF2 single point on a slab, with a search for lower electronic states, 3 runs (84 to 102 atoms): 22 to 356 s each on 16 vCPUs (AMD EPYC).", "r²SCAN+rVV10 single point on a slab, with a search for lower electronic states, 2 runs (84 to 102 atoms): 85 to 142 s each on 16 vCPUs (AMD EPYC).", "optB88-vdW single point on a slab, with a search for lower electronic states, 2 runs (84 to 102 atoms): 35 to 57 s each on 16 vCPUs (AMD EPYC).", "RPBE single point on a slab, with a search for lower electronic states, 2 runs (84 to 102 atoms): 26 to 39 s each on 16 vCPUs (AMD EPYC).", "rev-vdW-DF2 force constants of an adsorbate by finite differences in the DFT code, 3 runs (102 atoms): 452 to 1,311 s each on 16 vCPUs (AMD EPYC, Intel Xeon)."]}